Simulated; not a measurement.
{"formula": "K2AgNbS4", "space_group": "Fddd", "property": "infrared spectrum", "method": {"name": "r²SCAN+rVV10, from the harmonic vibrations at Γ and the Born charges, with the response to a field in r²SCAN", "program": "dft", "known_error": "In our tests of r²SCAN on 200 measured infrared and Raman lines of 41 crystals, half of the frequencies were within 1.6% and nine in ten within 7%, soft ones worst, but no intensity was compared with a measurement."}, "notes": ["By symmetry, the optical modes are 4Ag + 6B1g + 7B2g + 7B3g, seen in Raman spectra alone; 5B1u + 6B2u + 6B3u, seen in infrared spectra alone; and 4Au, seen in neither.", "Only a few kinds of bond are examined in naming a mode's motion, so it may also stretch others.", "The lines are at their harmonic, transverse frequencies, and a negative one is imaginary. Stability away from Γ wasn't calculated. Intensities are areas, averaged over directions and for a mole of the formula as it's written. A relative one has the largest as 100, and is null where symmetry forbids the line. Brackets give the direction of the field that is absorbed. Only the main shares of the kinetic energy are given.", "The remaining notes are on the crystal's structure and ground state.", "r²SCAN+rVV10 puts Cu's and Ag's filled d levels too high, so such a compound's gap is typically 0.6 to 1.1 eV too narrow, and can close."], "values": {"infrared_active_lines": 17, "strongest_line_cm-1": null, "as_calculated_for_the_unstable_structure": {"strongest_line_cm-1": 418, "its_intensity_km_per_mol": 523, "total_intensity_km_per_mol": 1394, "highest_polar_longitudinal_frequency_cm-1": 448, "lines": [{"frequency_cm-1": -22, "symmetry": "B3g", "relative_intensity": null, "raman_active": true, "kinetic_energy": "K 50%, S 42%"}, {"frequency_cm-1": 30, "symmetry": "B2g", "relative_intensity": null, "raman_active": true, "kinetic_energy": "Ag 43%, S 30%, Nb 21%"}, {"frequency_cm-1": 38, "symmetry": "B3g", "relative_intensity": null, "raman_active": true, "kinetic_energy": "Ag 30%, S 28%, Nb 21%"}, {"frequency_cm-1": 41, "symmetry": "B1g", "relative_intensity": null, "raman_active": true, "kinetic_energy": "Ag 85%"}, {"frequency_cm-1": 51, "symmetry": "B2g", "relative_intensity": null, "raman_active": true, "kinetic_energy": "K 53%, Ag 21%, S 19%"}, {"frequency_cm-1": 55, "symmetry": "B1u (∥ c)", "relative_intensity": 0, "raman_active": false, "kinetic_energy": "Ag 63%, S 18%"}, {"frequency_cm-1": 57, "symmetry": "B3u (∥ a)", "relative_intensity": 3, "raman_active": false, "kinetic_energy": "K 62%, S 33%"}, {"frequency_cm-1": 61, "symmetry": "B2u (∥ b)", "relative_intensity": 0, "raman_active": false, "kinetic_energy": "Ag 47%, K 32%, S 17%"}, {"frequency_cm-1": 73, "symmetry": "B3u (∥ a)", "relative_intensity": 6, "raman_active": false, "kinetic_energy": "S 67%, K 28%"}, {"frequency_cm-1": 75, "symmetry": "B2u (∥ b)", "relative_intensity": 3, "raman_active": false, "kinetic_energy": "K 66%"}, {"frequency_cm-1": 80, "symmetry": "B2g", "relative_intensity": null, "raman_active": true, "kinetic_energy": "K 49%, Ag 24%"}, {"frequency_cm-1": 91, "symmetry": "B1g", "relative_intensity": null, "raman_active": true, "kinetic_energy": "Nb 41%, S 38%, K 16%"}, {"frequency_cm-1": 96, "symmetry": "B3g", "relative_intensity": null, "raman_active": true, "kinetic_energy": "S 61%, K 35%"}, {"frequency_cm-1": 105, "symmetry": "B3u (∥ a)", "relative_intensity": 3, "raman_active": false, "kinetic_energy": "K 89%"}, {"frequency_cm-1": 109, "symmetry": "B1g", "relative_intensity": null, "raman_active": true, "kinetic_energy": "K 83%"}, {"frequency_cm-1": 110, "symmetry": "Ag", "relative_intensity": null, "raman_active": true, "kinetic_energy": "K 96%"}, {"frequency_cm-1": 112, "symmetry": "B1u (∥ c)", "relative_intensity": 18, "raman_active": false, "kinetic_energy": "K 70%, Nb 17%"}, {"frequency_cm-1": 115, "symmetry": "B2u (∥ b)", "relative_intensity": 20, "raman_active": false, "kinetic_energy": "K 79%"}, {"frequency_cm-1": 116, "symmetry": "B3g", "relative_intensity": null, "raman_active": true, "kinetic_energy": "K 93%"}, {"frequency_cm-1": 120, "symmetry": "B2g", "relative_intensity": null, "raman_active": true, "kinetic_energy": "K 87%"}, {"frequency_cm-1": 122, "symmetry": "Au", "relative_intensity": null, "raman_active": false, "kinetic_energy": "K 96%"}, {"frequency_cm-1": 156, "symmetry": "B3u (∥ a)", "relative_intensity": 5, "raman_active": false, "kinetic_energy": "Ag 57%, Nb 21%, S 20%"}, {"frequency_cm-1": 158, "symmetry": "B1g", "relative_intensity": null, "raman_active": true, "kinetic_energy": "S 81%, Nb 16%"}, {"frequency_cm-1": 160, "symmetry": "B1u (∥ c)", "relative_intensity": 0, "raman_active": false, "kinetic_energy": "S 81%, Nb 15%"}, {"frequency_cm-1": 161, "symmetry": "B3g", "relative_intensity": null, "raman_active": true, "kinetic_energy": "Ag 53%, Nb 23%, S 22%"}, {"frequency_cm-1": 161, "symmetry": "B2u (∥ b)", "relative_intensity": 0, "raman_active": false, "kinetic_energy": "S 78%, Nb 17%"}, {"frequency_cm-1": 170, "symmetry": "B2g", "relative_intensity": null, "raman_active": true, "kinetic_energy": "S 74%, Nb 17%"}, {"frequency_cm-1": 176, "symmetry": "Ag", "relative_intensity": null, "raman_active": true, "kinetic_energy": "S 96%"}, {"frequency_cm-1": 176, "symmetry": "Au", "relative_intensity": null, "raman_active": false, "kinetic_energy": "S 96%"}, {"frequency_cm-1": 193, "symmetry": "B1u (∥ c)", "relative_intensity": 3, "raman_active": false, "kinetic_energy": "S 90%"}, {"frequency_cm-1": 196, "symmetry": "B1g", "relative_intensity": null, "raman_active": true, "kinetic_energy": "S 91%"}, {"frequency_cm-1": 200, "symmetry": "B2u (∥ b)", "relative_intensity": 3, "raman_active": false, "kinetic_energy": "S 89%"}, {"frequency_cm-1": 204, "symmetry": "B2g", "relative_intensity": null, "raman_active": true, "kinetic_energy": "S 88%"}, {"frequency_cm-1": 246, "symmetry": "Ag", "relative_intensity": null, "raman_active": true, "kinetic_energy": "S 100%"}, {"frequency_cm-1": 247, "symmetry": "Au", "relative_intensity": null, "raman_active": false, "kinetic_energy": "S 100%"}, {"frequency_cm-1": 250, "symmetry": "B3u (∥ a)", "relative_intensity": 7, "raman_active": false, "kinetic_energy": "S 81%"}, {"frequency_cm-1": 251, "symmetry": "B3g", "relative_intensity": null, "raman_active": true, "kinetic_energy": "S 80%, Nb 16%"}, {"frequency_cm-1": 417, "symmetry": "Au", "relative_intensity": null, "raman_active": false, "kinetic_energy": "S 100%", "motion": "stretches Nb–S"}, {"frequency_cm-1": 418, "symmetry": "B3u (∥ a)", "relative_intensity": 100, "raman_active": false, "kinetic_energy": "S 62%, Nb 37%", "motion": "stretches Nb–S"}, {"frequency_cm-1": 421, "symmetry": "Ag", "relative_intensity": null, "raman_active": true, "kinetic_energy": "S 100%", "motion": "stretches Nb–S"}, {"frequency_cm-1": 426, "symmetry": "B2u (∥ b)", "relative_intensity": 55, "raman_active": false, "kinetic_energy": "S 63%, Nb 36%", "motion": "stretches Nb–S"}, {"frequency_cm-1": 427, "symmetry": "B3g", "relative_intensity": null, "raman_active": true, "kinetic_energy": "S 66%, Nb 34%", "motion": "stretches Nb–S"}, {"frequency_cm-1": 431, "symmetry": "B1u (∥ c)", "relative_intensity": 39, "raman_active": false, "kinetic_energy": "S 65%, Nb 34%", "motion": "stretches Nb–S"}, {"frequency_cm-1": 438, "symmetry": "B2g", "relative_intensity": null, "raman_active": true, "kinetic_energy": "S 66%, Nb 34%", "motion": "stretches Nb–S"}, {"frequency_cm-1": 449, "symmetry": "B1g", "relative_intensity": null, "raman_active": true, "kinetic_energy": "S 68%, Nb 32%", "motion": "stretches Nb–S"}]}}, "structure": {"origin_choice": 2, "cell": {"a": 5.889, "b": 13.079, "c": 22.374}, "sites": [["K", "16g", 0.125, 0.125, 0.4434], ["Ag", "8a", 0.125, 0.125, 0.125], ["Nb", "8b", 0.125, 0.125, 0.625], ["S", "32h", 0.0904, 0.2701, 0.9343]], "relaxed_in": "r²SCAN+rVV10", "starting_structure": "a measured one from the Crystallography Open Database"}, "ground_state": {"method": "r²SCAN+rVV10", "program": "dft", "energy_above_hull_meV_per_atom": 0, "magnetic_order": "none"}, "notes_on_the_results": {"notes": ["No line or strength counts as a value, since the structure is unstable.", "The Born charges, as means over directions and each element's atoms, are 1.24 for K, 0.37 for Ag, 2.49 for Nb and −1.33 for S. A line's dipole needn't follow from the mean Born charges, since their principal values run from 1.65 to 3.70 for Nb and from −2.53 to −0.57 for S.", "An imaginary frequency means that in r²SCAN+rVV10 the crystal would distort along that vibration. Moving the atoms along the vibration at 22i cm⁻¹ would lower the space group to C2/c."]}, "run_times": {"this_property": ["r²SCAN+rVV10 finite-difference Γ-point phonons with their ground state (16 atoms, 48 k-points): 1.9 min on 16 vCPUs (Intel Xeon).", "r²SCAN DFPT permittivity and Born charges with their ground state (16 atoms, 48 k-points, further k-points of its own for the field's response): 16 s on 16 vCPUs (AMD EPYC).", "Together these used 35 vCPU-minutes."]}}